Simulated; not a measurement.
{"formula": "Ti4ZnSn", "space_group": "C2/m", "property": "plasma frequency and Fermi velocity", "method": {"name": "r²SCAN", "program": "The DFT code and BoltzTraP2 26.3.1", "known_error": "In our tests on 28 metals, its plasma frequencies missed the measured ones by 13% in the median and were mostly too high, most of all in the magnets Fe and FeSn, at 1.7 and 2.6 times the measured."}, "notes": ["BoltzTraP2 interpolated the bands from 1418 irreducible k-points. The sums over the Fermi surface are at 300 K, without spin–orbit coupling. The plasma frequency is Drude's, unscreened. All electrons are taken to have one mean free path λ, which isn't calculated. Correlations that make electrons heavier are left out.", "These are the figures of the magnetic order that is given, and can change much with that order."], "caution": "The crystal's structure or ground state is in some doubt; see the notes after the results.", "structure": {"cell": {"a": 9.932, "b": 3.508, "c": 6.224, "beta": 107.67}, "sites": [["Ti", "4i", 0.3278, 0, 0.6795], ["Ti", "4i", 0.3359, 0, 0.1523], ["Zn", "2a", 0, 0, 0], ["Sn", "2c", 0, 0, 0.5]], "relaxed_in": "r²SCAN", "starting_structure": "a calculated one from the Alexandria database"}, "values": {"plasma_frequency_eV": 2.26, "rms_fermi_velocity_1e5_m_per_s": 2.67, "resistivity_times_mean_free_path_1e-16_ohm_m2": 29.6, "lowest_plasma_frequency_eV": 1.91, "highest_plasma_frequency_eV": 2.62, "resistivity_times_mean_free_path_along_best_axis_1e-16_ohm_m2": 24.8, "resistivity_times_mean_free_path_along_worst_axis_1e-16_ohm_m2": 36.8}, "ground_state": {"method": "r²SCAN", "program": "dft", "energy_above_hull_meV_per_atom": 62, "magnetic_order": "antiferromagnetic", "kind_of_order_is_decided_in_this_method": false}, "notes_on_the_results": {"notes": ["The plasma frequency is 2.62 eV at 8° from c, 2.18 along b and 1.91 at 8° from the normal to the bc plane, with a root mean square of 2.26. On their own k-mesh, these sums have 0.47 states per eV and atom at the Fermi level.", "The resistivity times λ is 24.8 × 10⁻¹⁶ Ω m² at 7° from c, 29.4 along b and 36.8 at 7° from the normal to the bc plane, with a harmonic mean of 29.6.", "The remaining notes are on the crystal's structure and ground state.", "The magnetic order is undecided, since the lowest states are too close to rank with confidence. Only some starts reach its moments, and DFT often gives such a metal moments that the real one lacks, so this one's may not be real."]}, "run_times": {"this_property": ["r²SCAN single point with band energies, 5 runs (6 atoms, 972 k-points, spin-polarised): from 24 s (bands at 218 k-points) to 34 s (bands at 320 k-points) on 16 vCPUs (AMD EPYC), summing to 2.5 min.", "BoltzTraP2, band interpolation and Boltzmann transport, 3 runs (6 atoms, 10 bands): from 7 s (218 irreducible k-points) to 14 s (1,418 irreducible k-points) on 4 vCPUs (AMD EPYC), summing to 29 s.", "Together these used 41 vCPU-minutes."]}}